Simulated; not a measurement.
{"formula": "CdBeTe2", "space_group": "I-42d", "property": "Seebeck coefficient against doping and temperature", "of": {"carriers": "electrons"}, "method": {"name": "Boltzmann equation at a constant relaxation time, on r²SCAN's bands with spin–orbit coupling and without rVV10", "program": "The DFT code and BoltzTraP2 26.3.1"}, "notes": ["BoltzTraP2 interpolated the bands from 189 k-points that symmetry leaves distinct, and misses further points near the edges by about 2 meV.", "Each mass is that of one parabolic band with as many electrons and the same conductivity or Seebeck coefficient.", "The values without an axis are for grains of all orientations side by side.", "While one sign of carrier conducts, the coefficient depends on how the relaxation time changes with energy, and not on its length. The second set of values has scattering in proportion to the density of states, which in doped crystals missed measurements by more, nearly always falling short, and sometimes had the wrong sign.", "Doping only moves the Fermi level in the static crystal's bands, which is crude at 10²¹ per cm³. Phonon drag and polarons are left out, and whether the crystal can be so doped or so heated isn't calculated.", "The remaining notes are on the crystal's structure and ground state.", "The gap in r²SCAN+rVV10 is typically 20 to 30% too narrow, by our tests.", "With spin–orbit coupling a gap in r²SCAN+rVV10 is usually too narrow, so it needn't be nearer the real one than the gap without."], "caution": "Some of these results are doubtful; see the notes after them.", "structure": {"cell": {"a": 6.141, "c": 11.774}, "sites": [["Cd", "4a", 0, 0, 0], ["Be", "4b", 0, 0, 0.5], ["Te", "8d", 0.3002, 0.25, 0.125]], "relaxed_in": "r²SCAN+rVV10", "starting_structure": "a calculated one from the Alexandria database"}, "values": {"net_doping_per_cm3": [1e+18, 1e+19, 1e+20, 1e+21], "seebeck_coefficient_microvolt_per_K": {"300 K": [-453, -261, -117, -49], "600 K": [-586, -390, -217, -94], "900 K": [-670, -473, -285, -132]}, "seebeck_coefficient_with_scattering_by_density_of_states_microvolt_per_K": {"300 K": [-394, -204, -52, -10], "600 K": [-490, -294, -119, -27], "900 K": [-558, -361, -176, -48]}, "seebeck_coefficient_by_axis_microvolt_per_K": {"a": {"300 K": [-452, -259, -113, -50], "600 K": [-582, -386, -213, -95], "900 K": [-667, -470, -283, -133]}, "c": {"300 K": [-464, -277, -152, -43], "600 K": [-623, -427, -246, -86], "900 K": [-689, -492, -298, -123]}}, "conductivity_over_relaxation_time_1e18_per_ohm_m_s": {"300 K": [0.07, 0.69, 6.5, 64], "600 K": [0.066, 0.66, 6.5, 60], "900 K": [0.062, 0.62, 6.1, 55]}, "conductivity_over_relaxation_time_by_axis_1e18_per_ohm_m_s": {"a": {"300 K": [0.097, 0.95, 8.8, 83], "600 K": [0.089, 0.89, 8.6, 78], "900 K": [0.083, 0.83, 8.1, 72]}, "c": {"300 K": [0.016, 0.16, 1.8, 26], "600 K": [0.02, 0.2, 2.2, 24], "900 K": [0.021, 0.21, 2.2, 21]}}, "fermi_level_above_the_conduction_band_bottom_eV": {"300 K": [-0.07, -0.01, 0.1, 0.31], "600 K": [-0.2, -0.08, 0.06, 0.29], "900 K": [-0.37, -0.19, 0.0, 0.26]}, "conductivity_mass_in_electron_masses": {"300 K": [0.4, 0.41, 0.43, 0.44], "600 K": [0.43, 0.43, 0.43, 0.47], "900 K": [0.45, 0.45, 0.46, 0.51]}, "seebeck_mass_in_electron_masses": {"300 K": [0.73, 0.74, 0.94, 1.6], "600 K": [1.0, 1.0, 1.2, 1.7], "900 K": [1.3, 1.3, 1.4, 1.7]}, "highest_power_factor_over_relaxation_time_1e10_W_per_m_K2_s": {"300 K": 17, "600 K": 53, "900 K": 96}, "doping_at_that_power_factor_per_cm3": {"300 K": 5e+20, "600 K": 8e+20, "900 K": 1e+21}, "seebeck_coefficient_at_that_power_factor_microvolt_per_K": {"300 K": -69, "600 K": -106, "900 K": -132}, "with_a_coefficient_of_at_least_100_microvolt_per_K": {"highest_power_factor_over_relaxation_time_1e10_W_per_m_K2_s": {"300 K": 12}, "doping_at_that_power_factor_per_cm3": {"300 K": 2e+20}, "seebeck_coefficient_at_that_power_factor_microvolt_per_K": {"300 K": -101}}, "gap_of_these_bands_eV": 2.08}, "ground_state": {"method": "r²SCAN+rVV10", "program": "dft", "energy_above_hull_meV_per_atom": 18, "magnetic_order": "none"}, "notes_on_the_results": {"notes": ["The bands have a gap of 2.08 eV, against a gap of 2.34 eV without spin–orbit coupling.", "Within 0.3 eV of their bottom, the conduction bands have minima at a point near k = (0, 0, 0.25) (2 valleys), at Γ (one valley, 0.07 eV higher), at Γ (one valley, 0.12 eV higher), at the zone-boundary point k = (0.5, 0.5, 0) (2 valleys, 0.14 eV higher) and further off at other points. Here k is in the reciprocal axes of the conventional cell. Valleys with a barrier of under 15 meV between them count as one.", "The highest power factor is sought among the dopings of 10¹⁷ to 10²¹ per cm³ that give the coefficient the carriers' own sign, and leave the Fermi level within 0.5 eV of the gap. At 900 K it is still rising at one of those limits. At 300 K its coefficient is under 100 μV/K in size, so the carriers' own conduction of heat would leave a poor thermoelectric."], "on_the_method": {"known_error": "In our only tests with gaps over 1 eV in r²SCAN, on three oxides and TiCoSb, whose gaps reach 2.2 eV, it fell short of all 14 measured coefficients, typically by a third."}}, "run_times": {"this_property": ["r²SCAN single point, 2 runs (8 atoms): 7 s (75 k-points) and 13 s (200 k-points) on 4 vCPUs (AMD EPYC).", "r²SCAN single point with band energies, 3 runs (8 atoms, 75 k-points): from 10 s (bands at 9 k-points) to 19 s (bands at 49 k-points) on 4 vCPUs (AMD EPYC), summing to 39 s.", "r²SCAN+SOC single point with band energies, 3 runs (8 atoms, 75 k-points): from 18 s (bands at 27 k-points) to 37 s (bands at 94 k-points) on 16 vCPUs (AMD EPYC), summing to 91 s.", "r²SCAN+SOC single point with band energies (8 atoms, 75 k-points, bands at 5 k-points): 28 s on 4 vCPUs (AMD EPYC).", "BoltzTraP2, band interpolation and Boltzmann transport (8 atoms, 18 bands, 189 irreducible k-points): 12 s on 4 vCPUs (AMD EPYC).", "BoltzTraP2, band interpolation and search for valleys (8 atoms, 18 bands, 189 irreducible k-points): 11 s on 4 vCPUs (AMD EPYC).", "Together these used 32 vCPU-minutes."]}}